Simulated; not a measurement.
{"formula": "AlP", "space_group": "F-43m", "property": "a dopant's or impurity's charge states, levels and formation energy", "of": {"defect": "Sb on P's site"}, "series": ["Guests on P's site in AlP (F-43m)", "Sb on P's site in different crystals"], "results": {"r²SCAN": {"method": {"name": "r²SCAN supercell at one k-point, searched from several starting structures in PBEsol, corrected for its size, and set against HSE06's band edges", "program": "VASP 6.6.1 for the supercells and the alignment of the band edges, and our DFT code for the host's permittivities, gap in HSE06 and competing phases, with our own scripts for the search, the relaxations and the size correction", "known_error": "As it's run here, against 16 measured levels of s and p elements on a site (12 in Si or Ge), this method was 0.09 eV off on average, or 7% of the gap (34% at worst), where guessing mid-gap is 31% off. That passed our mark. It gave no value for 2 more. The tests of the method as it's run here weren't blind: the calculation, and our rules for which values count, were refined after results on those cases had been seen, though nothing was fitted to them. Formation energies were checked only for 8 interstitial 3d metals in Si, and were 0.43 eV (16%) from measured ones on average, and mostly too low.", "formation_energies": "They are VASP's, all lowered by 0.02 eV, which is our DFT code's difference from it on single points at a charge of 0, each with its own elements. That is because VASP's PAW files here are lighter."}, "values": {"host_band_gap_in_HSE06_eV": 2.28, "stable_charges": [1, 0], "transition_levels": [{"charges": "+1/0", "above_valence_band_eV": 0.33, "below_conduction_band_eV": 1.95}], "formation_energy_with_fermi_level_at_valence_band_top_eV": {"+1": 0.32, "0": 0.65}, "formation_energy_with_fermi_level_in_mid_gap_eV": 0.65, "growth_for_these_energies": {"favours_the_defect": "most", "chemical_potentials_from_elements_at_0_K_eV": {"Sb": 0.0, "P": -0.95}, "in_equilibrium_with": ["solid AlSb from the Materials Project"]}, "unpaired_electrons": {"+1": 1, "0": 0}}, "bader_charges": {"method": "Bader's partition of r²SCAN's density in our DFT code, on VASP's structures and spins, in units of e. They are usually much smaller than formal charges.", "by_the_cell's_charge": {"+1": {"guest": -1.7, "atom_that_it_replaces": -2.21, "nearest_neighbours": [{"element": "Al", "count": 4, "mean_charge": 2.16, "in_the_perfect_crystal": 2.21}]}, "0": {"guest": -1.97, "atom_that_it_replaces": -2.21, "nearest_neighbours": [{"element": "Al", "count": 4, "mean_charge": 2.17, "in_the_perfect_crystal": 2.21}]}}}, "second_code": {"method": "Our DFT code repeated the stable states in r²SCAN as single points on VASP's structures and spins, with its own PAW files and its own energies of the elements. It then searched each for a lower electronic state, with the spin free and the atoms held. The structures, the band edges, any change in a larger supercell and any hydrogen-like estimate are taken from the first calculation, so those aren't checked.", "levels_above_valence_band": {"(+1/0)": {"VASP_eV": 0.33, "dft_eV": 0.32, "difference_as_percent_of_the_gap": -0.5}}, "formation_energy_from_the_elements_in_mid_gap": {"VASP_eV": 1.62, "dft_eV": 1.6, "difference_as_percent": -1.4}, "search_by_charge": {"+1": "It found no state more than 0.05 eV lower.", "0": "It found no state more than 0.05 eV lower."}}, "g0w0": {"method": "Our DFT code ran G₀W₀ from r²SCAN, without spin–orbit coupling, on the host's own cell, with a k-mesh of 4×4×4, and on the defect's closed shells, with the supercell's 54 sites and one k-point. A closed shell's quasiparticle gives the level with the atoms held, and our own code corrects that for the cell's size, taking its charge as a point. VASP's energy of the relaxation that follows is added where an electron leaves, and subtracted where one arrives. A level that takes several electrons at once is the mean of its steps. These levels weren't converged in the cell's size or checked against measurements, and a d or f level can depend strongly on the functional from which G₀W₀ starts.", "host's_gap_eV": 2.67, "levels": {"(+1/0)": {"r²SCAN's_level_as_percent_of_HSE06's_gap": 15, "G₀W₀'s_level_above_its_valence_band_eV": 0.2, "as_percent_of_its_gap": 7, "steps": [{"from_charge": 0, "to_charge": 1, "G₀W₀'s_level_with_the_atoms_held_eV": 0.07, "r²SCAN's_relaxation_energy_eV": 0.12}]}}}}, "HSE06": {"method": {"name": "HSE06 supercell at one k-point, with the atoms relaxed from where r²SCAN left them after a search in PBEsol, and corrected for its size", "program": "Our DFT code, after the semilocal runs in VASP 6.6.1, with our own scripts for the search, the relaxations and the size correction", "known_error": "As it's run here, against 18 measured levels of s and p elements on a site (13 in Si or Ge), this method was 0.08 eV off on average, or 9% of the gap (36% at worst), and mostly too high, where guessing mid-gap is 32% off. That passed our mark. The tests of the method as it's run here weren't blind: the calculation, and our rules for which values count, were refined after results on those cases had been seen, though nothing was fitted to them."}, "values": {"host_band_gap_eV": 2.28, "stable_charges": [1, 0], "transition_levels": [{"charges": "+1/0", "above_valence_band_eV": 0.15, "below_conduction_band_eV": 2.13}], "capture_of_a_carrier": {"charge_before": 1, "captures": "electron", "zero_phonon_line_eV": 2.13, "relaxation_energy_eV": 0.29, "mean_phonon_energy_meV": 44, "huang_rhys_factor": 6.7, "classical_barrier_to_nonradiative_capture_eV": 2.86, "emission_peak_if_radiative_eV": 1.84, "emission_width_at_300_K_eV": 0.32}}}, "DD-RSH-CAM": {"method": {"name": "DD-RSH-CAM supercell at one k-point, with the atoms relaxed from where r²SCAN left them after a search in PBEsol, and corrected for its size", "program": "Our DFT code, after the semilocal runs in VASP 6.6.1, with our own scripts for the search, the relaxations and the size correction", "known_error": "As it's run here, against 16 measured levels of s and p elements on a site (13 in Si or Ge), this method was 0.10 eV off on average, or 10% of the gap (42% at worst), and mostly too high, where guessing mid-gap is 31% off. That passed our mark. It gave no value for 2 more. The tests of the method as it's run here weren't blind: the calculation, and our rules for which values count, were refined after results on those cases had been seen, though nothing was fitted to them."}, "values": {"host_band_gap_eV": 2.49, "stable_charges": [1, 0], "transition_levels": [{"charges": "+1/0", "above_valence_band_eV": 0.29, "below_conduction_band_eV": 2.2}], "capture_of_a_carrier": {"charge_before": 1, "captures": "electron", "zero_phonon_line_eV": 2.2, "relaxation_energy_eV": 0.3, "mean_phonon_energy_meV": 44, "huang_rhys_factor": 6.8, "classical_barrier_to_nonradiative_capture_eV": 3.01, "emission_peak_if_radiative_eV": 1.9, "emission_width_at_300_K_eV": 0.33}}}}, "agreement": "The functionals r²SCAN, HSE06 and DD-RSH-CAM agree that this defect can turn positive (a donor level), and that it is stable at a charge of +1 and 0. A level counts here however deep it is, and needn't dope the crystal. The one level that can be compared is (+1/0): r²SCAN, HSE06 and DD-RSH-CAM put it 14%, 7% and 12% of the way up their gaps, and differ by 7% of the gap. These results aren't independent: the hybrids start from r²SCAN's structures and spins, or from each other's, and try no other charge, and r²SCAN takes HSE06's band edges.", "formation_energy_from_the_elements_in_mid_gap": {"about": "The guest comes from its element at 0 K, and any atom that it replaces returns to its own, so no compound limits their chemical potentials. The Fermi level is in the middle of HSE06's gap, and each method has its own lowest charge there. The elements have r²SCAN's structures and magnetic orders in each method, but for weak moments and moves worth under 0.05 eV, and any change that r²SCAN found in a larger supercell is added in each. Unless it's noted otherwise, the r²SCAN and rev-vdW-DF2 values are VASP's, shifted by our DFT code's difference from it on single points in r²SCAN. The HSE06 value comes from the same code and supercells as its levels, with no dispersion forces. The rev-vdW-DF2 value comes from single points in VASP on r²SCAN's structures and spins, at each charge within 0.5 eV of the lowest in r²SCAN. HSE06's and rev-vdW-DF2's formation energies haven't been checked against measurements.", "r²SCAN": {"program": "VASP, shifted towards our DFT code", "charge": 0, "energy_eV": 1.6}, "HSE06": {"program": "our DFT code", "charge": 0, "energy_eV": 1.51, "by_charge_with_fermi_level_at_valence_band_top_eV": {"+1": 1.36, "0": 1.51}}, "rev-vdW-DF2": {"program": "VASP, shifted towards our DFT code", "charge": 0, "energy_eV": 1.64}, "agreement": {"on_the_sign": "they agree", "spread_eV": 0.13, "spread_as_percent_of_the_mean_size": 8}}, "explaining_quantities": {"about": "These are for the first supercell, and the charges that came out stable, except those whose energy is only an estimate. Each functional relaxes from the last one's structure, and stops once it's predicted to gain under 8 meV more (16 in r²SCAN, after its first step), so distances may be a few hundredths of an Å off its own minimum, or still the last one's. One k-point can split bonds that should be equal, by as much as 6% for a soft centre in a narrow gap, and so a splitting of that size doesn't show a real distortion. A guest's move off its site may be false too. Orbitals are Kohn–Sham ones at the supercell's one k-point, which misses the band edges, and count from that functional's own valence-band top with no correction for the cell's charge, so they aren't transition levels. The nearest atoms needn't all be bonded.", "host_band_edges_on_r²SCAN's_structure_with_the_mean_potentials_aligned": {"r²SCAN": {"valence_band_top_eV": 0.0, "conduction_band_bottom_eV": 1.93}, "HSE06": {"valence_band_top_eV": -0.3, "conduction_band_bottom_eV": 1.98}}, "host_static_permittivity_in_r²SCAN_principal_values": [9.5, 9.5, 9.5], "r²SCAN": {"moments_and_shares": "within VASP's atomic spheres", "nearest_atoms_of_the_replaced_atom_Å": {"Al": [2.37, 2.37, 2.37, 2.37]}, "by_charge": {"+1": {"no_atom_moved_in_this_functional": true, "nearest_atoms_Å": {"Al": [2.57, 2.57, 2.62, 2.62]}, "guest_off_its_site_Å": 0.04, "largest_move_of_a_host_atom_Å": 0.24, "the_cell's_moment_μB": 1, "moment_on_the_guest_μB": 0.14, "highest_filled_orbital": {"eV": -0.03, "percent_on_the_guest": 12}, "lowest_empty_orbital": {"eV": 0.23, "percent_on_the_guest": 26}}, "0": {"no_atom_moved_in_this_functional": true, "nearest_atoms_Å": {"Al": [2.56, 2.56, 2.56, 2.56]}, "guest_off_its_site_Å": 0.0, "largest_move_of_a_host_atom_Å": 0.19, "the_cell's_moment_μB": 0, "highest_filled_orbital": {"eV": 0.13, "percent_on_the_guest": 22}, "lowest_empty_orbital": {"eV": 2.46, "percent_on_the_guest": 3}}}}, "HSE06": {"moments_and_shares": "Hirshfeld's and Voronoi's, in our DFT code", "nearest_atoms_of_the_replaced_atom_Å": {"Al": [2.37, 2.37, 2.37, 2.37]}, "by_charge": {"+1": {"nearest_atoms_Å": {"Al": [2.58, 2.58, 2.67, 2.67]}, "guest_off_its_site_Å": 0.07, "largest_move_of_a_host_atom_Å": 0.26, "the_cell's_moment_μB": 1, "moment_on_the_guest_μB": 0.31, "highest_filled_orbital": {"eV": -0.07, "percent_on_the_guest": 10}, "lowest_empty_orbital": {"eV": 0.63, "percent_on_the_guest": 27}}, "0": {"nearest_atoms_Å": {"Al": [2.55, 2.55, 2.55, 2.55]}, "guest_off_its_site_Å": 0.0, "largest_move_of_a_host_atom_Å": 0.18, "the_cell's_moment_μB": 0, "highest_filled_orbital": {"eV": 0.05, "percent_on_the_guest": 16}, "lowest_empty_orbital": {"eV": 2.85, "percent_on_the_guest": 1}}}}, "DD-RSH-CAM": {"moments_and_shares": "Hirshfeld's and Voronoi's, in our DFT code", "nearest_atoms_of_the_replaced_atom_Å": {"Al": [2.37, 2.37, 2.37, 2.37]}, "by_charge": {"+1": {"nearest_atoms_Å": {"Al": [2.58, 2.58, 2.67, 2.67]}, "guest_off_its_site_Å": 0.07, "largest_move_of_a_host_atom_Å": 0.27, "the_cell's_moment_μB": 1, "moment_on_the_guest_μB": 0.31, "highest_filled_orbital": {"eV": -0.07, "percent_on_the_guest": 11}, "lowest_empty_orbital": {"eV": 0.89, "percent_on_the_guest": 27}}, "0": {"no_atom_moved_in_this_functional": true, "nearest_atoms_Å": {"Al": [2.56, 2.56, 2.56, 2.56]}, "guest_off_its_site_Å": 0.0, "largest_move_of_a_host_atom_Å": 0.19, "the_cell's_moment_μB": 0, "highest_filled_orbital": {"eV": 0.09, "percent_on_the_guest": 18}, "lowest_empty_orbital": {"eV": 3.05, "percent_on_the_guest": 1}}}}}, "structure": {"host": {"relaxed_in": "r²SCAN", "relaxed_by": "our DFT code", "cell": {"a": 5.478}, "sites": [["Al", "4a", 0, 0, 0], ["P", "4c", 0.25, 0.25, 0.25]], "starting_structure": "a measured one from the Crystallography Open Database"}, "defect_in_r²SCAN": {"supercell_vectors_Å": [[-8.218, 0.0, 8.218], [0.0, 8.218, 8.218], [-8.218, 8.218, 0.0]], "the_16_nearest_atoms_from_the_guest_by_charge_Å": {"+1": [["Al", -1.5, -1.45, -1.5], ["Al", 1.5, -1.45, 1.5], ["Al", -1.48, 1.58, 1.48], ["Al", 1.48, 1.58, -1.48], ["P", -2.74, 0.02, 2.75], ["P", 2.75, 0.02, -2.74], ["P", -2.76, -2.74, 0.01], ["P", 0.02, -2.74, -2.76], ["P", -0.01, -2.73, 2.77], ["P", 2.77, -2.73, -0.01], ["P", -2.77, 0.05, -2.77], ["P", 2.77, 0.05, 2.77], ["P", -2.76, 2.81, -0.03], ["P", 2.77, 2.8, 0.03], ["P", 0.03, 2.8, 2.77], ["P", -0.03, 2.81, -2.77]], "0": [["Al", 1.48, 1.48, -1.48], ["Al", -1.48, 1.48, 1.48], ["Al", -1.48, -1.48, -1.48], ["Al", 1.48, -1.48, 1.48], ["P", 0.01, -2.76, -2.76], ["P", 2.77, -2.76, -0.01], ["P", -2.76, 0.01, -2.76], ["P", 2.76, 0.01, 2.77], ["P", -0.01, -2.76, 2.77], ["P", 2.77, -0.01, -2.76], ["P", -2.77, -2.76, 0.01], ["P", -0.01, 2.77, -2.76], ["P", -2.77, 2.77, -0.01], ["P", -2.77, -0.01, 2.77], ["P", 0.01, 2.77, 2.77], ["P", 2.77, 2.77, 0.01]]}}}, "notes": {"on all the methods": ["Charges from +4 to −2 were calculated, in a supercell of 54 atoms whose images lie 11.6 Å apart. There, at one mean-value k-point, away from Γ, VASP relaxed 32 defect structures with PBEsol, and then, with r²SCAN, the best at each charge that the defect held. A relaxation stops, often at its first step in the second functional, once it is predicted to gain under 4 meV more in the first or 8 meV in the second (16 after its first step), and that gain is counted. One that runs out of steps may have up to 50 meV left. The size correction (after Kumagai and Oba) uses a static permittivity of 9.5. Of the structures in PBEsol, 12 began from random distortions, at charges of +2, +1 and 0. Where PBEsol left other forms near the best there, the lowest few were relaxed in r²SCAN too. That stage found no clearly lower state that is counted.", "With r²SCAN, VASP also ran the states that are stable or nearly so in a larger supercell, of 128 atoms whose images lie 15.5 Å apart, but at a charge of +1, a carrier that was held in the first cell didn't stay localised there by our test, which can be too strict. So they all keep the first cell's energies, of which that state's is less sure than usual.", "An electron that might trap itself beside it wasn't sought.", "Only the nearest neighbours are listed, so longer bonds may be left out.", "Every value leaves out spin–orbit coupling, which in r²SCAN narrows the host's gap by 0.02 eV (1%).", "The host was relaxed with its symmetry kept. On a coarser k-mesh that both codes took, VASP's gap with the supercell's PAW files differs from our DFT code's in HSE06 by +0.004 eV (+0.2%), and in DD-RSH-CAM by +0.014 eV (+0.6%).", "DD-RSH-CAM's share of exact exchange comes from the electronic permittivity in r²SCAN, and wasn't made self-consistent. Fitted to the screening in the random-phase approximation on r²SCAN's bands, its inverse range is 1.23 Å⁻¹.", "The search can still miss a lower structure. In 91 settled defects of a random sample, twelve further random starting structures at each charge that they held lowered the least energy at some Fermi level by over 0.1 eV in 11, in r²SCAN's first supercell. The median of those falls was 0.4 eV (17% of the gap), and the largest 1.9 eV. Counting unstable charges too, 27 of 424 states fell by over 0.1 eV. This record's values include no such further random structures.", "To scale any error here, 0.1 eV is 4.4% of this crystal's gap in HSE06. The tests and other runs of ours that the methods' notes cite mostly used earlier builds of the programs."], "on r²SCAN": ["Aligned by the mean electrostatic potential, HSE06's valence-band top lies 0.30 eV below r²SCAN's, and its conduction-band bottom 0.05 eV above r²SCAN's, whose gap is 1.93 eV with the supercell's settings. Unless it is said below, a deep level stays put while those edges move, so its depth changes by that edge's shift.", "At a charge of 0, it has 4 Al at 2.56 Å, where P had 4 Al at 2.37 Å. At a charge of +1, with one unpaired electron and 50% of the atoms' spin on one Sb and two P, it has 4 Al at 2.57 to 2.62 Å, where P had 4 Al at 2.37 Å.", "The following capture's numbers are only for information, and aren't settled, since a carrier didn't stay localised in the larger supercell. At a charge of +1 the defect can capture an electron from the conduction-band bottom, which frees 1.95 eV. The atoms then move, by 0.8 amu^½ Å in mass-weighted distance, and give 0.16 eV to phonons, so the emission peaks at 1.79 eV. Of that relaxation, 0.05 eV is the correction for the cell's size, mostly for the ions' polarisation beyond it. The motion and its forces are only those within the cell. By the forces that set off that motion, the phonons' mean energy is 46 meV, and so the Huang–Rhys factor is 3.5. That makes the band 0.20 eV wide at half its height in the cold, and 0.24 eV at 300 K. The two states' parabolas cross 5.0 eV up, which is the classical barrier to capture without light. Any error in HSE06's gap passes into these energies.", "These numbers aren't settled, and are only for information. With the Fermi level at the valence-band top, the formation energy came out at 1.58 eV at a charge of +3 and 0.59 eV at +2.", "With the Fermi level at the valence-band top, the formation energy is 2.58 eV at a charge of +4. By these runs that charge is never stable, and in a larger cell the defect may not keep it.", "The chemical potentials rest on energies at 0 K in r²SCAN, by our DFT code, of the elements, the host and any competing phases, each relaxed within its symmetry and searched for lower magnetic states in small cells. Those phases were picked from lists of known and predicted crystals by earlier calculations and learned potentials' estimates, so one may have been missed. Unmeasured cells that seem to be only the host with a little of the guest weren't counted.", "The formation energy depends only on the difference between the two chemical potentials, and other pairs may give the same."], "on HSE06": ["Our DFT code then relaxed the perfect cell and six of the defect's structures in HSE06, on the same lattice. The perfect cell's atoms hardly moved. The valence-band top is the perfect cell's highest level, moved by HSE06's step from its k-point to the true top, and the gap of 2.3 eV is HSE06's by our DFT code.", "At each structure's end our DFT code searched for a lower electronic state, with the net spin free. The atoms were held in that search, so it can miss a state that is lower only once they have moved. For the states that count it found none more than 0.03 eV lower.", "As the Fermi level rises through the gap, the defect's charge goes from +1 to 0. (+1/0) lies 0.15 eV above the valence-band top and 2.13 eV below the conduction-band bottom. No negative state was found to be stable in the gap.", "Counting from the valence-band top, the study from r²SCAN's energies, in the same gap, has (+1/0) at 0.33 eV.", "At a charge of 0, it has 4 Al at 2.55 Å, where P had 4 Al at 2.37 Å. At a charge of +1, with one unpaired electron and 31% of the atoms' spin on one Sb, it has 4 Al at 2.58 to 2.67 Å, where P had 4 Al at 2.37 Å.", "The defect's own relaxation in HSE06 gained 0.05 eV at +4, 0.03 eV at +3, 0.03 eV at +2, 0.01 eV at +1 and 0.00 eV at 0.", "At a charge of +1 the defect can capture an electron from the conduction-band bottom, which frees 2.13 eV. The atoms then move, by 1.4 amu^½ Å in mass-weighted distance, and give 0.29 eV to phonons, so the emission peaks at 1.84 eV. Of that relaxation, 0.05 eV is the correction for the cell's size, mostly for the ions' polarisation beyond it. The motion and its forces are only those within the cell. By the forces that set off that motion, the phonons' mean energy is 44 meV, and so the Huang–Rhys factor is 6.7. That makes the band 0.27 eV wide at half its height in the cold, and 0.32 eV at 300 K. The two states' parabolas cross 2.9 eV up, which is the classical barrier to capture without light. Any error in HSE06's gap passes into these energies. Stiff modes rule the phonons' mean energy, so the Huang–Rhys factor is a lower bound. This hybrid's light, as it's calculated here, wasn't checked against measurement. In r²SCAN a carrier at a charge of +1 didn't stay localised in the larger supercell. The hybrid wasn't run there, so the first cell's small size may be what holds its own, and this capture's numbers are less sure."], "on DD-RSH-CAM": ["Our DFT code then relaxed the perfect cell and six of the defect's structures in DD-RSH-CAM, on the same lattice. The perfect cell's atoms hardly moved. The valence-band top is the perfect cell's highest level, moved by DD-RSH-CAM's step from its k-point to the true top, and the gap of 2.5 eV is DD-RSH-CAM's by our DFT code. DD-RSH-CAM's share of exact exchange falls from 100% at short range to 14% at long range, which is the inverse of the crystal's electronic permittivity, and is half way between at 0.4 Å.", "At each structure's end our DFT code searched for a lower electronic state, with the net spin free. The atoms were held in that search, so it can miss a state that is lower only once they have moved. For the states that count it found none more than 0.03 eV lower.", "As the Fermi level rises through the gap, the defect's charge goes from +1 to 0. (+1/0) lies 0.29 eV above the valence-band top and 2.20 eV below the conduction-band bottom. No negative state was found to be stable in the gap.", "Counting from the valence-band top, the study from r²SCAN's energies, in HSE06's gap of 2.3 eV, has (+1/0) at 0.33 eV. That puts (+1/0) 1.95 eV below HSE06's conduction-band bottom.", "At a charge of 0, it has 4 Al at 2.56 Å, where P had 4 Al at 2.37 Å. At a charge of +1, with one unpaired electron and 31% of the atoms' spin on one Sb, it has 4 Al at 2.58 to 2.67 Å, where P had 4 Al at 2.37 Å.", "The defect's own relaxation in DD-RSH-CAM gained 0.06 eV at +4, 0.03 eV at +3, 0.03 eV at +2, 0.02 eV at +1 and 0.00 eV at 0.", "At a charge of +1 the defect can capture an electron from the conduction-band bottom, which frees 2.20 eV. The atoms then move, by 1.3 amu^½ Å in mass-weighted distance, and give 0.30 eV to phonons, so the emission peaks at 1.90 eV. Of that relaxation, 0.05 eV is the correction for the cell's size, mostly for the ions' polarisation beyond it. The motion and its forces are only those within the cell. By the forces that set off that motion, the phonons' mean energy is 44 meV, and so the Huang–Rhys factor is 6.8. That makes the band 0.27 eV wide at half its height in the cold, and 0.33 eV at 300 K. The two states' parabolas cross 3.0 eV up, which is the classical barrier to capture without light. Any error in DD-RSH-CAM's gap passes into these energies. Stiff modes rule the phonons' mean energy, so the Huang–Rhys factor is a lower bound. This hybrid's light, as it's calculated here, wasn't checked against measurement. In r²SCAN a carrier at a charge of +1 didn't stay localised in the larger supercell. The hybrid wasn't run there, so the first cell's small size may be what holds its own, and this capture's numbers are less sure."]}, "run_times": ["HSE06 single point, with a search for lower states, in our DFT code, 2 runs (54 atoms): 66 to 79 s each on 8 vCPUs (AMD EPYC, Intel Xeon).", "HSE06 relaxation, with a search for lower states, in our DFT code, 7 runs (54 atoms): 26 to 352 s each on 8 vCPUs (AMD EPYC, Intel Xeon).", "HSE06 band edges of the host in our DFT code (2 atoms): 4 s on 16 vCPUs (AMD EPYC).", "DD-RSH-CAM single point, with a search for lower states, in our DFT code, 2 runs (54 atoms): 68 to 87 s each on 8 vCPUs (AMD EPYC, Intel Xeon).", "DD-RSH-CAM relaxation, with a search for lower states, in our DFT code, 7 runs (54 atoms): 34 to 571 s each on 8 vCPUs (AMD EPYC, Intel Xeon).", "DD-RSH-CAM band edges of the host in our DFT code (2 atoms): 5 s on 16 vCPUs (AMD EPYC).", "HSE06 single point of a reference in our DFT code, 2 runs (2 to 4 atoms): 9 to 18 s each on 8 vCPUs (AMD EPYC).", "r²SCAN single point, with a search for lower states, in our DFT code, 3 runs (54 atoms): 15 to 52 s each on 8 vCPUs (AMD EPYC, Intel Xeon).", "r²SCAN single point of a reference in our DFT code, 2 runs (2 to 4 atoms): 2 to 11 s each on 8 vCPUs (AMD EPYC, Intel Xeon).", "G₀W₀ of the host in our DFT code (2 atoms): 10 s on 16 vCPUs (Intel Xeon).", "G₀W₀ of a doped supercell in our DFT code (54 atoms): 226 s on 16 vCPUs (Intel Xeon)."]}